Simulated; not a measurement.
{"formula": "YFeIr", "space_group": "Imma", "property": "optical response and colour of a metal", "method": {"name": "r²SCAN", "program": "dft", "known_error": "In our tests on 21 metals, its reflectance near 633 nm missed the measured one by 4 percentage points in the median, but by 19 to 28 in copper, TiN and AuAl₂, and in an earlier test by 38 in VN."}, "notes": ["The spectrum is that of independent particles, without local fields or spin–orbit coupling. The free electrons' damping isn't calculated, but taken as 0.1 eV. The transitions between bands are smeared by 0.1 eV, and their lifetimes, which would smooth peaks and dips, are left out.", "A reflectance is a flat surface's at normal incidence, and the colour is that of its mirror reflection in daylight. They and ε are means over polarisations. The film is free-standing and has that mean ε, and the sunlight is AM1.5G. The sphere is far smaller than the wavelength, and a value for a range is a mean over photon energy.", "These are the figures of the magnetic order that is given, and can change much with that order. The plasma energy and colour can be far off if the moments are false.", "The lowest plasmon is taken as the first energy at which ε₁ rises through zero with an ε₂ under 2, or under 5 if that zero is sharp. The strongest peak of energy loss can lie far higher. Over 8 eV ε₁ often grazes zero, so the plasmon can be many eV wide, and another zero could have counted. Its energy hasn't been tested against measurement.", "The remaining notes are on the crystal's structure and ground state.", "r²SCAN puts the magnetic metals Cr, Fe and Co too low in energy beside many of their compounds, so one that has been made can seem unstable, most of all where that element is among its competing phases.", "r²SCAN can give a metal moments that are too large, or that the real one lacks, and can choose the wrong order."], "structure": {"cell": {"a": 5.097, "b": 5.591, "c": 7.292}, "sites": [["Y", "4e", 0, 0.25, 0.6247], ["Fe", "4c", 0.25, 0.25, 0.25], ["Ir", "4a", 0, 0, 0]], "relaxed_in": "r²SCAN", "starting_structure": "a calculated one, made by putting other elements into a structure from the Materials Project or the Crystallography Open Database and relaxing it with the learned potential PET-OMat"}, "values": {"unscreened_plasma_energy_of_free_electrons_eV": 3.91, "least_unscreened_plasma_energy_over_polarisations_eV": 3.81, "polarisation_of_plasmon_and_onset": "none, as they are those of the mean ε", "lowest_plasmon_eV": 13.53, "interband_onset_eV": null, "reflectance_percent": {"450 nm": 55, "550 nm": 53, "633 nm": 54, "650 nm": 54}, "permittivity_at_633_nm": {"ε1": 1.8, "ε2": 22}, "interband_ε2": {"0.5 eV": 43, "0.75 eV": 40, "1 eV": 44, "1.25 eV": 33, "1.5 eV": 25, "2 eV": 21, "3 eV": 16, "5 eV": 7.5}, "colour_CIELAB": {"L*": 78, "a*": 0, "b*": -1, "C*": 1}, "sunlight_absorbed_by_an_opaque_piece_percent": 42, "daylight_through_a_10_nm_film_percent": 21, "width_of_hyperbolic_range_eV": 0.0, "absorption_of_a_small_sphere_in_water_um2_per_um3": {"400 to 700 nm": 13, "700 to 1350 nm": 5.0}, "mean_interband_ε2_from_800_to_2500_nm": 37}, "ground_state": {"method": "r²SCAN", "program": "dft", "energy_above_hull_meV_per_atom": 4, "magnetic_order": "ferromagnetic"}, "notes_on_the_results": {"notes": ["The free electrons' plasma energy is 3.91 eV (4.1 along a, 3.8 along b and 3.8 along c). The mean ε₁ first rises through zero at 0.68 eV, but with an ε₂ of 45 that is too damped to count as a plasmon. The lowest zero that is sharp, or has little loss, is the plasmon at 13.53 eV.", "The mean ε₂ of the transitions between bands is already over 1 at 0.3 eV, the lowest energy that is looked at, so no onset is given. A clear window, in which it stays under 1 just above the plasmon, is looked for only where the plasmon lies under 5 eV.", "At 633 nm, depending on the polarisation, it reflects 54% along a, 51% along b and 56% along c, a contrast of 5 points.", "The absorption of a small sphere of it in water has no strong, clear peak between 0.5 and 5 eV, but rises to 70 μm² per μm³ by 5 eV. The sphere's plasmon needs ε₁ near −3.5 and a small ε₂.", "From 7.19 eV to 8 eV, the highest that is looked at, ε₁ is negative for one polarisation and positive for another, and that is the widest of several such stretches. But to count as hyperbolic it has to be larger in size than ε₂ in both, and no such range is 0.05 eV wide. Within that stretch it comes nearest at 7.60 eV, where ε is −1.7 + 3.3i along a, 0.48 + 4.2i along b and −1.5 + 3.4i along c."]}, "run_times": {"this_property": ["r²SCAN single point with independent-particle optics (6 atoms, 1,024 k-points, 62 empty bands, k·p interpolation between the k-points, spin-polarised): 6.5 min on 16 vCPUs (AMD EPYC)."]}}